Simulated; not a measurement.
{"formula": "Rb3Ce3YS8", "space_group": "R-3m", "property": "band gap", "method": {"name": "HSE06, without phonons or spin–orbit coupling", "program": "The DFT code, with its own PAW data", "known_error": "We have no test on such magnets, and in our tests on 44 magnetic insulators of 3d metals HSE06 missed the measured gap by 0.7 eV on average."}, "notes": ["The remaining notes are on the crystal's structure and ground state.", "r²SCAN leaves the 4f electron of trivalent Ce at the Fermi level, which can make an insulator a metal. A partly filled 4f shell has several states in r²SCAN, and a calculation can end in one that is up to 0.1 eV per atom above the lowest.", "r²SCAN+rVV10 can give a metal moments that are too large, or that the real one lacks, and can choose the wrong order."], "caution": "The crystal's structure or ground state is in some doubt; see the notes after the results.", "structure": {"cell": {"a": 8.257, "c": 23.042}, "sites": [["Rb", "9d", 0.5, 0, 0.5], ["Ce", "9e", 0.5, 0, 0], ["Y", "3a", 0, 0, 0], ["S", "6c", 0, 0, 0.2677], ["S", "18h", 0.1641, 0.8359, 0.0633]], "relaxed_in": "r²SCAN+rVV10", "starting_structure": "a calculated one from the Alexandria database"}, "values": {"band_gap_eV": 1.24, "gap_type": null, "least_direct_gap_eV": null, "sizes_of_the_largest_moments_within_atomic_spheres_μB": {"Ce": 0.99}}, "ground_state": {"method": "r²SCAN+rVV10", "program": "dft", "energy_above_hull_meV_per_atom": 18, "band_gap_eV": 0.0, "magnetic_order": "ferromagnetic", "kind_of_order_is_decided_in_this_method": false}, "notes_on_the_results": {"notes": ["By itself the majority spin has a gap of 1.24 eV, and the minority spin one of 1.89.", "The band edges were sought over the whole zone, but the least direct gap wasn't.", "HSE06's state is the lowest that the DFT code found in a search among other orbitals, spin states and valences, in the ground state's cell and magnetic order.", "It lies 21 meV per atom below the state that HSE06 reaches without a search, which has no gap.", "Atoms of Ce whose moments are alike in size in r²SCAN+rVV10, at about 0.71 μB, have from 0.00 to 0.99 μB in it.", "Its electrons have less symmetry than the structure, which wasn't relaxed in that state.", "A distortion would probably widen the gap.", "The search can miss a lower state, and doesn't try orders of the charges or orbitals that need a larger cell.", "The gap is from a k-mesh of 50 points, and changes by under 1% on one of 147.", "The structure was relaxed as a metal's, since r²SCAN+rVV10 leaves it no gap.", "The remaining notes are on the crystal's structure and ground state.", "The magnetic order is undecided, since the lowest states are too close to rank with confidence.", "The magnetic order is in doubt, since the runs that ranked the orders may have filled the orbitals differently.", "The ground state's Fermi level lies less than 0.1 eV above a gap of about 1.3 eV, with 2 electrons between them for every 15 atoms, and less than 0.1 eV below a gap of about 0.7 eV, with 1 hole between them for every 15 atoms."]}, "run_times": {"this_property": ["HSE06 single point (15 atoms, 50 k-points, spin-polarised): 2.2 min on 16 vCPUs (Intel Xeon).", "HSE06 search for a lower state of the electrons (15 atoms, 50 k-points, spin-polarised): 40 min on 16 vCPUs (Intel Xeon).", "HSE06 single point with a search for the band edges (15 atoms, 50 k-points, spin-polarised): 1.8 min on 16 vCPUs (Intel Xeon).", "HSE06 single point with a search for the band edges, on a denser k-mesh (15 atoms, 147 k-points, spin-polarised): 4.8 min on 16 vCPUs (Intel Xeon).", "Together these used 13 vCPU-hours."]}}